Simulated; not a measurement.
{"formula": "Rb2OsO2Cl4", "space_group": "I4/mmm", "property": "spin–orbit splittings at the band edges", "method": {"name": "r²SCAN with spin–orbit coupling", "program": "dft", "known_error": "In our tests on 11 semiconductors with no atom heavier than tellurium, r²SCAN's split-off energies were typically 5% under the measured ones (in Carrier and Wei, arXiv:cond-mat/0403409), while its gaps are usually too narrow, and its spin splittings have had only one test against measurement (Sakano et al., arXiv:1205.3005)."}, "notes": ["The bands, and so the gap, were made self-consistent with spin–orbit coupling, with no atom moved.", "The crystal has an inversion, which with time reversal keeps every level twofold, so no band's spins are split.", "Coordinates of k are in the reciprocal axes of the conventional cell.", "The remaining notes are on the crystal's structure and ground state.", "The gap in r²SCAN+rVV10 is typically 20 to 30% too narrow, by our tests."], "structure": {"cell": {"a": 6.993, "c": 9.041}, "sites": [["Rb", "4d", 0, 0.5, 0.25], ["Os", "2a", 0, 0, 0], ["O", "4e", 0, 0, 0.1919], ["Cl", "8h", 0.2427, 0.2427, 0]], "relaxed_in": "r²SCAN+rVV10", "starting_structure": "a calculated one, made by putting other elements into a structure from the Materials Project or the Crystallography Open Database and relaxing it with the learned potential PET-OMat"}, "values": {"r²SCAN_gap_without_the_coupling_eV": 1.94, "r²SCAN_gap_with_the_coupling_eV": 1.87, "valence_top_at": "zone-boundary point k = (0.5, 0.5, 0)", "conduction_bottom_at": "Γ", "valence_spin_splitting_meV": 0, "valence_spin_splitting_coefficient_α_eV_Å": 0, "conduction_spin_splitting_meV": 0, "conduction_spin_splitting_coefficient_α_eV_Å": 0}, "ground_state": {"method": "r²SCAN+rVV10", "program": "dft", "energy_above_hull_meV_per_atom": 4, "magnetic_order": "none"}, "notes_on_the_results": {"notes": ["Without the coupling, the conduction edge at the zone-boundary point k = (0.5, 0.5, 0) has three levels within 366 meV. With it, the second pair of levels there lies 274 meV higher than the first, and the third 667 meV higher. The closest fit to one threefold level has a split-off energy of 463 meV, with the reverse of the coupling's sign in p orbitals. That doesn't count as a value, since levels so far apart may be unrelated, and fit by chance.", "Without the coupling, the valence edge isn't a threefold level that lies clear of the other bands, so it gets no split-off energy."]}, "run_times": {"this_property": ["r²SCAN single point, 2 runs (9 atoms): 13 s (192 k-points) and 15 s (75 k-points) on 4 vCPUs (Intel Xeon).", "r²SCAN single point with band energies, 2 runs (9 atoms, 75 k-points): 13 s (bands at 34 k-points) and 16 s (bands at 4 k-points) on 4 vCPUs (Intel Xeon).", "r²SCAN+SOC single point with band energies (9 atoms, 75 k-points, with a search for the band edges over many further k-points): 15 s on 16 vCPUs (Intel Xeon).", "Together these used 7.8 vCPU-minutes."]}}